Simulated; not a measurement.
{"material": "amorphous Si₆₄Mg₂₉Al₇ oxide", "nominal_atomic_percent": {"Al": 2.62, "Mg": 10.84, "O": 62.62, "Si": 23.93}, "how_its_cells_were_made": "The learned potential PET-MAD-S 1.6 cooled 6 melts of about 99 atoms (starting temperature 3800 to 4400 K) at 85 to 96 K/ps, with its pressure corrected to DFT's, to 45% of their starting temperature, and then to 300 K in a few ps. VASP, in r²SCAN+rVV10 without spin, then relaxed each glass's atoms and volume at 0 K. Springs kept the hot anions from pairing. So fast a quench leaves more disorder than a real glass has, and the composition may really crystallise or unmix.", "cell": "Number 3 of 6. One cell's values scatter about the glass's.", "atoms_in_the_cell": {"Al": 4, "Mg": 10, "O": 62, "Si": 23}, "structure": {"method": "A learned potential's quench, last relaxed in r²SCAN+rVV10 by our DFT code.", "cubic_cell_side_angstrom": 10.768, "positions_angstrom": {"Al": [[10.73, 5.05, 7.41], [5.14, 6.91, 3.57], [8.02, 8.67, 9.93], [1.8, 10.43, 3.58]], "Mg": [[6.09, 2.84, 5.63], [7.64, 5.49, 5.7], [2.76, 10.18, 8.05], [3.45, 5.02, 7.95], [7.79, 6.12, 0.48], [0.01, 1.76, 2.17], [7.33, 8.57, 4.69], [1.31, 4.03, 10.42], [9.98, 2.95, 5.7], [3.46, 1.71, 5.7]], "O": [[2.6, 4.99, 4.52], [4.98, 5.26, 3.16], [8.43, 7.34, 5.81], [8.92, 7.19, 9.81], [2.82, 7.26, 0.87], [3.23, 3.5, 2.42], [8.85, 4.59, 2.67], [4.64, 10.29, 7.97], [9.75, 2.45, 3.71], [2.02, 0.99, 7.04], [5.97, 9.09, 6.14], [2.3, 1.53, 1.12], [7.28, 0.3, 7.42], [7.23, 8.09, 0.69], [2.22, 10.42, 9.84], [2.23, 9.6, 2.13], [1.63, 2.26, 9.47], [2.37, 9.73, 5.03], [0.28, 3.62, 1.33], [0.04, 4.89, 5.51], [1.29, 7.2, 4.96], [10.0, 6.04, 0.88], [9.62, 0.97, 8.62], [4.74, 1.27, 2.33], [0.1, 0.77, 0.29], [8.67, 10.16, 10.41], [0.08, 0.09, 3.59], [8.29, 10.12, 4.23], [5.34, 1.02, 5.91], [3.02, 7.44, 8.94], [1.69, 8.61, 7.24], [6.69, 8.33, 8.87], [10.49, 7.03, 7.4], [10.37, 9.08, 5.46], [3.65, 7.66, 5.93], [2.92, 5.08, 10.01], [7.38, 4.3, 0.56], [1.7, 5.79, 7.57], [3.11, 3.22, 7.39], [0.52, 5.62, 3.06], [9.13, 9.29, 7.64], [4.43, 3.19, 4.74], [6.24, 1.89, 0.3], [5.95, 6.77, 5.17], [9.59, 0.75, 6.04], [6.38, 8.08, 3.03], [4.71, 9.03, 1.21], [0.72, 7.46, 9.71], [8.78, 2.04, 0.19], [6.77, 10.5, 1.82], [5.04, 6.63, 10.27], [2.52, 1.29, 3.7], [3.69, 7.75, 3.27], [5.15, 6.68, 7.62], [7.24, 2.22, 2.71], [0.41, 3.19, 7.32], [7.06, 5.67, 9.04], [7.78, 3.64, 4.85], [8.86, 4.66, 7.27], [10.62, 5.03, 9.34], [7.44, 3.05, 8.99], [6.36, 4.31, 6.92]], "Si": [[1.48, 7.28, 8.25], [8.88, 0.14, 7.43], [10.3, 6.44, 10.07], [5.18, 7.65, 6.31], [6.27, 1.27, 1.8], [3.31, 8.45, 1.87], [9.75, 10.41, 4.72], [8.35, 3.2, 3.4], [1.67, 0.92, 10.5], [9.62, 8.11, 6.57], [6.26, 8.97, 1.66], [3.84, 4.28, 3.73], [5.76, 10.61, 6.94], [9.44, 0.76, 10.22], [6.0, 6.91, 8.99], [2.19, 8.31, 5.68], [7.42, 2.92, 10.61], [10.33, 4.89, 2.01], [7.46, 4.39, 8.09], [1.12, 5.64, 4.56], [1.77, 2.4, 7.77], [3.27, 1.9, 2.38], [3.39, 6.61, 10.29]]}}, "density": {"method": "The volume that VASP's r²SCAN+rVV10 gave after the learned potential's quench.", "known_error": "It was 4% from the measured density (root mean square) in 45 oxide glasses and dense films.", "g_per_cm3": 2.64}, "thermal_conductivity": {"method": "Calculated by the harmonic theory of Allen and Feldman, in r²SCAN+rVV10 without spin, by our plane-wave PAW DFT code. That relaxed the cell's atoms again at its volume, to 0.003 eV/Å, and found its force constants by perturbation theory, at 500 eV and Γ. They were interpolated to 4×4×4 wavevectors, with the long-ranged forces of the Born charges. A mode's diffusivity sums its couplings to the others by the heat flux, and we gave that sum's delta function a Gaussian's standard deviation of 1.5 meV, which is four spacings of the lower half of the modes. The modes have Bose–Einstein statistics, and the structure is frozen at every temperature. Anharmonicity, the long free paths of sound waves, any electrons' heat and a film's interfaces are left out.", "known_error": "It usually reads low, and it failed its check on films. For about 55 bulk oxide glasses at room temperature, it gave a median 0.8 of the measured value, and 0.65 to 1.1 for eight in ten. About a quarter of those were measured as diffusivities, which we multiplied by our own heat capacities. For 19 oxide and nitride films the median was 0.8 too, but that range was 0.5 to 1.6, and it predicted the changes between one laboratory's films no better than assuming none. In–Zn and In–Ga–Zn oxides read 0.45 to 0.75, and no oxide of Hf or Zr could be checked. Other temperatures are nearly unchecked, and the cold values can be much lower still, as Si₃N₄'s was at 100 K.", "at_300_k_w_per_m_k": 1.02, "along_x_y_and_z_at_300_k_w_per_m_k": [1.07, 0.982, 0.999], "by_temperature_w_per_m_k": {"100 K": 0.469, "150 K": 0.682, "200 K": 0.832, "250 K": 0.938, "300 K": 1.02, "400 K": 1.12, "500 K": 1.18, "600 K": 1.22}}, "dielectric_response": {"method": "Perturbation theory in r²SCAN+rVV10 by our DFT code, on a shifted 2×2×2 mesh, with the ions' part from the harmonic modes at Γ. One soft mode can dominate that part in a cell.", "known_error": "These weren't themselves checked against measurements. In 356 oxide cells both constants were a median 2% above those of a method in VASP, whose static constant erred by about 25% against measured oxides. That one was 1.6 to 1.8 times too high for five of nine films with much La or Zr, and only 0.4 to 0.6 of the four highest measured constants, those of Nb₂O₅, SrTa₂O₆, LaLuO₃ and a bismuth borate.", "electronic_dielectric_constant": 2.45, "static_dielectric_constant": 6.56, "mean_born_charges_e": {"Al": 2.74, "Mg": 2.05, "O": -1.68, "Si": 3.16}}, "run_times": ["r²SCAN+rVV10 relaxation, perturbation theory with a field and Allen–Feldman sums in our DFT code (99 atoms): 450 s on 16 vCPUs (Intel Xeon)."]}